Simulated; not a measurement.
{"formula": "HfTi2Sb", "space_group": "Cmcm", "property": "relaxed structure and formation energy", "method": {"name": "r²SCAN", "program": "dft", "known_error": "On compounds other than oxides and halides in our tests, it missed measured formation enthalpies by 0.06 eV per atom and volumes by 1.6% on average. Its competing phases and elements may have used any of our builds. Put on one zero, their energies agreed within 0.13 meV per atom in nine of ten, but about one magnetic run in fifty ended in another state."}, "notes": ["A learned potential took the relaxation's first steps, and DFT finished it. No distortion of lower symmetry was looked for, except any that an order of spins or orbitals brings, so the crystal may be unstable against one.", "The values with spin–orbit coupling rest on a further run, with no atom moved and the spins started along c. All the others leave it out.", "The hull is built from a list of measured and predicted phases of these elements, in the same method. Most of those were relaxed by a learned potential and then loosely by DFT, which in a few left the potential's cell as it was.", "In our tests the cohesive energies of 22 transition metals missed by 0.4 eV per atom on average, and a compound carries its elements' errors in proportion.", "The states at the Fermi level are averaged over about 0.1 eV.", "A label such as Ti1 counts that element's sites, in the structure's order.", "The formation energy is relative to hcp Hf, ω-Ti (lower in r²SCAN than its usual form) and rhombohedral Sb.", "Our list of phases has no other structure of this formula, so none was compared."], "caution": "Some of these results are doubtful; see the notes after them.", "structure": {"cell": {"a": 3.923, "b": 20.227, "c": 3.957}, "sites": [["Hf", "4c", 0, 0.1991, 0.25], ["Ti", "4c", 0, 0.5541, 0.25], ["Ti", "4c", 0, 0.9466, 0.25], ["Sb", "4c", 0, 0.3431, 0.25]], "relaxed_in": "r²SCAN", "before_relaxation": {"source": "a calculated one from the Alexandria database", "space_group": "Cmcm", "cell": {"a": 3.936, "b": 20.231, "c": 3.948}, "sites": [["Hf", "4c", 0, 0.1993, 0.25], ["Ti", "4c", 0, 0.552, 0.25], ["Ti", "4c", 0, 0.9484, 0.25], ["Sb", "4c", 0, 0.3444, 0.25]]}}, "values": {"formation_energy_eV_per_atom": -0.468, "energy_above_hull_meV_per_atom": 0, "cohesive_energy_eV_per_atom": 5.04, "band_gap_eV": 0.0, "states_at_fermi_level_per_eV_per_atom": 0.42, "unenhanced_sommerfeld_coefficient_mJ_per_K2_per_mol_of_atoms": 1.0, "density_g_per_cm3": 8.38, "volume_Å3_per_atom": 19.63, "magnetic_order": "antiferromagnetic", "kind_of_order_is_decided_in_this_method": true, "net_moment_μB_per_formula_unit": 0.0, "formation_energy_with_spin_orbit_eV_per_atom": -0.468, "band_gap_with_spin_orbit_eV": 0.0, "states_at_fermi_level_with_spin_orbit_per_eV_per_atom": 0.42, "dimensions_of_bonding": 3, "is_polar": false, "nearest_neighbours_Å": {"Ti–Ti": 2.79, "Ti–Sb": 2.87, "Hf–Sb": 2.91}, "neighbours": {"Hf": "5 Sb at 2.91 Å, 4 Hf at 3.46 Å and 4 Ti (2 at 3.53 and 2 at 3.55 Å)", "Ti1": "8 Ti (4 at 2.79, 2 at 2.93 and 2 at 2.95 Å), 2 Sb at 2.87 Å and 2 Hf at 3.53 Å", "Ti2": "8 Ti (4 at 2.79 and 4 at 2.93 Å), 2 Sb at 2.87 Å and 2 Hf at 3.55 Å", "Sb": "4 Ti at 2.87 Å and 5 Hf at 2.91 Å"}, "shortest_distances_of_other_pairs_Å": {"Sb–Sb": 3.92}, "lowest_mixture_of_other_formulas": [{"formula": "HfTiSb", "space_group": "Pnma", "share_of_atoms": 0.562, "formation_energy_eV_per_atom": -0.589, "structure_is_from": "OQMD"}, {"formula": "Ti3Sb", "space_group": "Pm-3n", "share_of_atoms": 0.25, "formation_energy_eV_per_atom": -0.444, "structure_is_from": "the Materials Project"}, {"formula": "HfTi2", "space_group": "P6/mmm", "share_of_atoms": 0.188, "formation_energy_eV_per_atom": -0.017, "structure_is_from": "OQMD"}], "energy_above_that_mixture_meV_per_atom": -22}, "notes_on_the_results": {"notes": ["The relaxed crystal is itself among the listed phases, one from Alexandria.", "Only some starts reach its moments, and DFT often gives such a metal moments that the real one lacks, so this one's may not be real."]}, "run_times": {"relaxation_and_ground_state": ["The learned potential PET-MAD, first guess at the structure, which DFT may not use (8 atoms): 11 s on 4 vCPUs (Intel Xeon).", "r²SCAN single point, 27 runs: from 8 s (8 atoms, 60 k-points, spin-polarised) to 2.9 min (8 atoms, 560 k-points, spin-polarised) on 4 vCPUs, summing to 23 min.", "r²SCAN single point, 2 runs (16 atoms, 100 k-points, spin-polarised, light settings): 14 to 16 s each on 16 vCPUs (AMD EPYC).", "r²SCAN relaxation, 5 runs (8 atoms): from 52 s to 88 s (both of those: 240 k-points, spin-polarised, 6 steps) on 4 vCPUs (Intel Xeon), summing to 5.8 min.", "r²SCAN relaxation (8 atoms, 240 k-points, spin-polarised, 6 steps): 21 s on 16 vCPUs (AMD EPYC).", "r²SCAN relaxation (16 atoms, 128 k-points, spin-polarised, 6 steps): 5 s on one H100 GPU.", "r²SCAN single point, 5 runs (spin-polarised, light settings): from 2.0 min to 6.7 min (both of those: 8 atoms, 243 k-points) on 4 vCPUs (Intel Xeon), summing to 22 min.", "r²SCAN single point with band energies (16 atoms, 280 k-points, bands at 168 k-points, spin-polarised): 2.3 min on 4 vCPUs (Intel Xeon 6975P-C).", "r²SCAN single point with density of states (16 atoms, 70 k-points, 560-point k-mesh for the density of states, spin-polarised): 2.7 min on 4 vCPUs (Intel Xeon Platinum 8259CL).", "r²SCAN+SOC single point with density of states (16 atoms, 70 k-points, 560-point k-mesh for the density of states): 37 s on one H100 GPU.", "Together these used 4.0 vCPU-hours and 41 s of an H100."]}}